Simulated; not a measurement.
{"formula": "Ca2(BO3)Cl", "space_group": "P2_1/c", "property": "electric field gradients and quadrupole couplings", "method": {"name": "r²SCAN", "program": "dft", "known_error": "In our tests on 74 crystals, 83 quadrupole couplings of various elements lay typically 10% from the measured ones, and within 25% four times in five, though small ones can be far off."}, "notes": ["The gradients are for atoms at rest. Vzz is the tensor's principal value of largest size. A coupling is the size of eQVzz/h, for the isotope's tabulated quadrupole moment Q (Stone, IAEA, INDC(NDS)-0833, 2021). A site's number counts its element's sites in the structure's order.", "The remaining notes are on the crystal's structure and ground state.", "The gap in r²SCAN is typically 20 to 30% too narrow, by our tests."], "caution": "Some of these results are doubtful; see the notes after them.", "values": {"sites": {"Ca1": {"Vzz_1e21_V_per_m2": -3.0, "asymmetry": 0.46, "isotope": "43Ca", "quadrupole_coupling_size_MHz": 2.96, "highest_NQR_line_MHz": 0.621}, "Ca2": {"Vzz_1e21_V_per_m2": 2.93, "asymmetry": 0.5, "isotope": "43Ca", "quadrupole_coupling_size_MHz": 2.9, "highest_NQR_line_MHz": 0.604}, "B": {"Vzz_1e21_V_per_m2": 2.73, "asymmetry": 0.03, "isotope": "11B", "quadrupole_coupling_size_MHz": 2.68, "highest_NQR_line_MHz": 1.34}, "O1": {"Vzz_1e21_V_per_m2": -5.47, "asymmetry": 0.65, "isotope": "17O", "quadrupole_coupling_size_MHz": 3.38, "highest_NQR_line_MHz": 0.949}, "O2": {"Vzz_1e21_V_per_m2": -5.43, "asymmetry": 0.88, "isotope": "17O", "quadrupole_coupling_size_MHz": 3.36, "highest_NQR_line_MHz": 0.907}, "O3": {"Vzz_1e21_V_per_m2": -5.43, "asymmetry": 0.83, "isotope": "17O", "quadrupole_coupling_size_MHz": 3.36, "highest_NQR_line_MHz": 0.913}, "Cl": {"Vzz_1e21_V_per_m2": 3.03, "asymmetry": 0.99, "isotope": "35Cl", "quadrupole_coupling_size_MHz": 5.98, "highest_NQR_line_MHz": 3.45}}}, "structure": {"cell": {"a": 3.937, "b": 8.69, "c": 12.383, "beta": 100.43}, "sites": [["Ca", "4e", 0.1703, 0.1205, 0.1169], ["Ca", "4e", 0.2049, 0.6179, 0.1389], ["B", "4e", 0.2095, 0.1337, 0.8442], ["O", "4e", 0.0166, 0.1403, 0.9273], ["O", "4e", 0.2761, 0.2299, 0.2954], ["O", "4e", 0.3013, 0.5098, 0.3117], ["Cl", "4e", 0.3033, 0.6267, 0.9119]], "relaxed_in": "r²SCAN", "starting_structure": "a measured one from the Crystallography Open Database"}, "ground_state": {"method": "r²SCAN", "program": "dft", "energy_above_hull_meV_per_atom": 0, "magnetic_order": "none"}, "notes_on_the_results": {"notes": ["By Löwdin's projections, Cl's p orbital along the axis of Vzz holds 1.83 electrons, and the two across it 1.85 each on average. These counts move charge from anions to cations, so they compare only between sites with like neighbours, and to about 0.03 electron. In our tests an imbalance of under 0.2 electron followed the gradient poorly.", "Where the asymmetry is near 1, Vzz's sign and axis say little."]}, "run_times": {"this_property": ["r²SCAN single point with electric field gradients (28 atoms, 120 k-points): 11 s on 16 vCPUs (AMD EPYC).", "r²SCAN single point (28 atoms, 120 k-points): 33 s on 16 vCPUs (Intel Xeon).", "Together these used 12 vCPU-minutes."]}}